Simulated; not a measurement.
{"formula": "Y2AgZn2", "space_group": "C2/m", "property": "optical response and colour of a metal", "method": {"name": "r²SCAN", "program": "dft", "known_error": "In our tests on 21 metals, its reflectance near 633 nm missed the measured one by 4 percentage points in the median, but by 19 to 28 in copper, TiN and AuAl₂, and in an earlier test by 38 in VN."}, "notes": ["The spectrum is that of independent particles, without local fields or spin–orbit coupling. The free electrons' damping isn't calculated, but taken as 0.1 eV. The transitions between bands are smeared by 0.1 eV, and their lifetimes, which would smooth peaks and dips, are left out.", "A reflectance is a flat surface's at normal incidence, and the colour is that of its mirror reflection in daylight. They and ε are means over polarisations. The film is free-standing and has that mean ε, and the sunlight is AM1.5G. The sphere is far smaller than the wavelength, and a value for a range is a mean over photon energy.", "r²SCAN puts the filled d bands of Ag too high, so any transitions from them begin too low, in a true metal by some tenths of an eV.", "The lowest plasmon is taken as the first energy at which ε₁ rises through zero with an ε₂ under 2, or under 5 if that zero is sharp. The strongest peak of energy loss can lie far higher. Over 8 eV ε₁ often grazes zero, so the plasmon can be many eV wide, and another zero could have counted. Its energy hasn't been tested against measurement."], "structure": {"cell": {"a": 10.085, "b": 4.553, "c": 10.642, "beta": 115.96}, "sites": [["Y", "4i", 0.0128, 0, 0.3314], ["Y", "4i", 0.1945, 0, 0.1077], ["Ag", "4i", 0.2762, 0, 0.6521], ["Zn", "4i", 0.3633, 0, 0.4324], ["Zn", "4i", 0.4852, 0, 0.1098]], "relaxed_in": "r²SCAN", "starting_structure": "a calculated one from the Alexandria database"}, "values": {"unscreened_plasma_energy_of_free_electrons_eV": 2.79, "least_unscreened_plasma_energy_over_polarisations_eV": 2.27, "polarisation_of_plasmon_and_onset": "in the direction in which the crystal conducts best", "lowest_plasmon_eV": 12.24, "interband_onset_eV": null, "reflectance_percent": {"450 nm": 46, "550 nm": 56, "633 nm": 62, "650 nm": 64}, "permittivity_at_633_nm": {"ε1": -9.0, "ε2": 12}, "interband_ε2": {"0.5 eV": 106, "0.75 eV": 67, "1 eV": 46, "1.25 eV": 32, "1.5 eV": 21, "2 eV": 11, "3 eV": 6.7, "5 eV": 5.1}, "plasmonic_quality_−ε1/ε2_at_633_nm": 0.76, "colour_CIELAB": {"L*": 80, "a*": 1, "b*": 9, "C*": 10}, "sunlight_absorbed_by_an_opaque_piece_percent": 36, "daylight_through_a_10_nm_film_percent": 38, "width_of_hyperbolic_range_eV": 0.0, "absorption_of_a_small_sphere_in_water_um2_per_um3": {"400 to 700 nm": 27, "700 to 1350 nm": 5.2}, "mean_interband_ε2_from_800_to_2500_nm": 50}, "ground_state": {"method": "r²SCAN", "program": "dft", "energy_above_hull_meV_per_atom": 59, "magnetic_order": "none"}, "notes_on_the_results": {"notes": ["The free electrons' plasma energy is 2.79 eV (3.2 along b, 2.9 at 9° from c and 2.3 nearly perpendicular to the bc plane). The plasmon is given for light polarised in the direction in which the crystal conducts best. That polarisation's ε₁ first rises through zero at 2.74 eV, but with an ε₂ of 6.3 that is too damped to count as a plasmon. The lowest zero that is sharp, or has little loss, is the plasmon at 12.24 eV.", "Up to 8 eV, the mean ε₂ of the transitions between bands has a local peak of 7.1 at 5.8 eV. For light polarised in the direction in which the crystal conducts best, the ε₂ of the transitions between bands is already over 1 at 0.3 eV, the lowest energy that is looked at, so no onset is given. A clear window, in which it stays under 1 just above the plasmon, is looked for only where the plasmon lies under 5 eV.", "At 633 nm, by axis, ε is −16 + 17i at 9° from a, −5.6 + 8.5i nearly perpendicular to the ab plane and −5.5 + 9.5i along b. Depending on the polarisation, the reflectance runs from 57 to 73%, a contrast of 16 points.", "Between 0.5 and 5 eV, a small sphere of it in water absorbs with its most prominent peak at 4.60 eV, where its cross-section for each volume is 81 μm² per μm³ and ε is −1.9 + 3.4i for the polarisation that absorbs most. The sphere's plasmon needs ε₁ near −3.5 and a small ε₂.", "From 2.75 eV to 4.38 eV, ε₁ is negative for one polarisation and positive for another, and that is the widest of several such stretches. But to count as hyperbolic it has to be larger in size than ε₂ in both, and no such range is 0.05 eV wide. Within that stretch it comes nearest at 3.44 eV, where ε is −3.9 + 5.5i along a and 2.4 + 6.9i along b."]}, "run_times": {"this_property": ["r²SCAN single point with independent-particle optics (10 atoms, 288 k-points, 144-point k-mesh for the optics, 149 bands, k·p interpolation between the k-points): 27 s on 16 vCPUs (AMD EPYC)."]}}